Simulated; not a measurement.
{"material": "amorphous SiO₂/largely crystalline HfO₂ with an oxide layer of 50% Lu and 50% Nb", "family": "dipole layers between amorphous silica and largely crystalline hafnia", "design": {"dopant": "Nb", "codopant": "Lu", "share": 50}, "added_cations_1e14_per_cm2": {"Lu": 3.63, "Nb": 3.63}, "method": "Learned potentials made this structure. NEP89 quenched the two films, and PET-MAD relaxed them, and then, with every mass set to 25 u, melted the middle of the stack at 5000 K, held it at 3200 K for 4.5 ps, cooled it to 1400 K in 9 ps and then to 100 K, and relaxed it. r²SCAN at 500 eV (PAW, Γ point, dipole correction) then relaxed it for up to 12 steps, towards 0.12 eV/Å. Atoms tagged 0 stayed where the potentials put them, and those tagged 2 moved as one body. The undoped stacks' and crystalline oxides' values were calculated beforehand in the DFT code, with the same PAW files. A threshold shift is the vacuum step of a blank, which is the same stack with a layer of HfO₂, less this stack's.", "check_against_measurements": "This method missed its check: for six elements, differences between mean shifts were 0.32 V off, where 0.25 was allowed and predicting no change gives 0.44. That supports a large change's direction, and not its size. The other quantities are unchecked. No measured shift was compared for Lu. No measured shift was compared for Nb.", "limits": "There is no silicon channel, gate metal or fixed charge, and the layer was put at the interface by hand. The potentials have no explicit long-range electrostatics. PET-MAD's energies favour large dipoles more than r²SCAN's do, so it probably exaggerates differences between layers. The slab's free faces can set its gap. The melt's height is fixed by an assumed volume for each oxide, which the added thickness mostly repeats.", "note": "This is one small glass. Its step scatters from glass to glass by 0.6 to 1.2 V, depending on the layer, so only the mean of many is a prediction. A state's shares are as the DFT code divides it among the atoms, and another division would give other shares.", "zero_of_the_shifts": "The blank only adds HfO₂ to HfO₂, which should shift nothing, yet its vacuum step lies 0.26 ± 0.05 V from that of the stack with no layer, for an unknown cause. So the zero of these shifts is unsure by about that much, and those from the blank were mostly more negative than the measured ones.", "threshold_shift_of_all_cells_V": {"mean": 0.104, "standard_error": 0.074, "cells": 128, "mean_from_the_stack_with_no_layer": 0.369}, "r2SCAN": {"vacuum_step_hafnia_less_silica_eV": -1.492, "slab_gap_eV": 2.729, "highest_filled_state_shares": {"O": 0.95, "Si": 0.0, "Hf": 0.05, "Lu": 0.0, "Nb": 0.0}, "lowest_empty_state_shares": {"O": 0.32, "Si": 0.01, "Hf": 0.03, "Lu": 0.01, "Nb": 0.63}, "threshold_shift_V": -0.333, "largest_force_left_eV_per_angstrom": 0.1, "dopants": {"Lu": {"effective_coordination_number": 5.42, "oxygen_bond_angstrom": 2.241, "share_of_its_oxygens_on_Si": 0.4, "share_of_its_oxygens_on_Hf": 0.6}, "Nb": {"effective_coordination_number": 5.13, "oxygen_bond_angstrom": 1.951, "share_of_its_oxygens_on_Si": 0.26, "share_of_its_oxygens_on_Hf": 0.58}}, "Si_O_Si_bridges": 42, "oxygens_on_one_Si": 12, "O_O_bonds": 0}, "structure_from_the_learned_potentials": {"cell_angstrom": [10.5, 10.5, 29.0], "elements": "O Si O O O O O O Si Si O O O Si O O O Si O O Si O O O Si Si O Si Si Si Si O O O O O O Si Si O Si O Si O O O O O Si Si O O O Si O O O Si O O Si O Si O O Si Si O O O O O Hf O O O Hf O O O O O O O O O Hf O Hf O O O O O O O Hf O O O O O Hf O Hf O O O Hf O Hf Hf Hf O O O Hf O Hf Hf O O O Hf Hf O Hf O Hf O O Hf O O O Hf O Hf Hf Hf O Hf O O Lu Nb O O O O Lu O Lu O Nb O O Nb O O O O O Nb O Lu O O", "tags": "110000110001111101010001101100011000100010010101110001001001010101101000212111222211222212122122111221111212222212121111211221222122111112122111111111111111111111111111", "positions_angstrom": [[2.822, 2.098, 14.15], [0.806, 1.121, 9.171], [7.84, 9.416, 5.54], [8.157, 5.403, 7.329], [1.144, 0.239, 5.786], [3.814, 4.537, 5.527], [6.814, 8.981, 10.302], [6.734, 0.969, 9.606], [5.002, 1.686, 6.062], [2.759, 5.348, 6.489], [5.724, 2.92, 5.316], [7.246, 2.588, 14.818], [4.457, 10.294, 9.775], [3.113, 10.263, 10.7], [0.704, 6.106, 11.162], [8.412, 3.498, 12.49], [7.448, 3.324, 8.837], [2.085, 5.555, 11.939], [1.737, 1.59, 7.908], [3.283, 8.837, 11.463], [8.158, 5.497, 5.701], [0.932, 2.723, 5.588], [3.029, 6.828, 5.908], [9.299, 4.828, 9.73], [10.071, 7.454, 11.287], [9.995, 9.21, 8.592], [10.096, 8.457, 10.02], [1.973, 1.055, 13.202], [6.322, 9.556, 6.106], [4.019, 7.942, 6.524], [8.679, 4.283, 8.379], [5.211, 5.537, 9.894], [3.111, 4.6, 11.095], [1.177, 5.092, 6.388], [6.14, 9.698, 7.723], [0.122, 8.522, 5.543], [2.879, 0.906, 11.868], [4.744, 5.787, 8.386], [5.435, 4.437, 5.77], [9.903, 0.354, 8.641], [7.068, 7.927, 11.522], [5.652, 0.36, 5.445], [0.051, 3.935, 6.166], [6.237, 0.938, 18.678], [9.838, 3.474, 7.561], [5.0, 2.972, 9.924], [8.956, 8.503, 7.579], [1.759, 10.464, 9.872], [4.123, 7.843, 12.421], [6.174, 2.35, 8.962], [4.578, 7.365, 7.96], [5.369, 8.294, 5.692], [9.338, 4.465, 5.212], [7.678, 7.295, 14.219], [8.583, 6.984, 5.301], [2.973, 9.179, 6.433], [0.438, 2.261, 10.221], [1.333, 9.26, 6.39], [5.412, 1.902, 7.607], [0.506, 1.851, 13.415], [9.041, 8.372, 5.957], [7.631, 0.199, 15.574], [1.845, 1.586, 6.289], [4.025, 6.32, 15.904], [5.596, 4.886, 7.333], [4.708, 4.277, 10.826], [6.017, 10.044, 9.323], [3.397, 1.702, 5.879], [4.451, 8.47, 13.86], [3.217, 5.222, 8.072], [0.969, 8.95, 7.947], [6.674, 5.241, 5.072], [6.424, 7.946, 23.502], [10.38, 0.787, 18.667], [10.38, 6.207, 23.875], [5.845, 3.476, 17.718], [9.662, 5.743, 16.457], [7.88, 5.081, 16.701], [2.322, 9.703, 23.922], [5.127, 9.695, 23.872], [2.641, 4.448, 22.098], [10.421, 4.459, 21.912], [4.002, 9.644, 20.25], [9.328, 7.444, 17.589], [2.323, 6.198, 23.916], [7.896, 0.949, 22.111], [6.422, 0.946, 23.498], [7.568, 9.7, 23.928], [7.886, 3.942, 18.368], [10.427, 0.95, 21.915], [8.129, 9.664, 18.05], [10.372, 2.71, 23.866], [2.646, 0.948, 22.107], [4.006, 6.181, 20.298], [5.177, 7.94, 21.914], [7.899, 7.953, 22.118], [4.747, 8.29, 15.79], [3.025, 0.981, 18.199], [6.802, 7.862, 15.511], [5.17, 4.445, 21.906], [2.316, 2.702, 23.917], [1.331, 4.506, 12.968], [4.524, 0.933, 19.603], [9.162, 7.337, 14.957], [6.329, 1.412, 16.554], [10.429, 7.964, 21.922], [6.749, 4.992, 19.578], [7.893, 4.454, 22.105], [3.761, 6.197, 22.389], [7.564, 2.7, 23.917], [9.011, 6.203, 22.402], [1.173, 4.452, 23.495], [4.86, 7.892, 19.787], [5.176, 0.942, 21.911], [4.118, 7.884, 17.93], [5.126, 6.191, 23.867], [4.905, 4.496, 19.649], [3.777, 5.054, 17.982], [1.288, 1.974, 18.27], [8.593, 7.968, 19.419], [5.122, 2.698, 23.864], [0.07, 8.098, 12.656], [5.037, 10.24, 16.267], [1.179, 7.953, 23.505], [1.173, 0.952, 23.5], [4.495, 2.256, 16.051], [3.762, 9.699, 22.394], [7.568, 6.196, 23.926], [9.006, 2.703, 22.392], [1.58, 6.376, 18.762], [10.378, 9.711, 23.886], [3.757, 2.699, 22.388], [4.1, 2.739, 20.231], [10.163, 3.915, 15.272], [8.897, 9.7, 20.356], [8.509, 9.02, 16.283], [8.239, 2.06, 17.359], [6.419, 4.447, 23.494], [8.507, 0.852, 19.244], [9.015, 9.703, 22.406], [2.647, 7.951, 22.11], [0.46, 5.08, 19.816], [1.422, 3.394, 19.57], [9.29, 6.233, 20.24], [9.355, 1.571, 15.404], [1.377, 3.43, 14.632], [10.122, 9.919, 15.577], [7.5, 5.795, 13.709], [1.092, 1.936, 16.234], [8.436, 7.035, 11.253], [0.854, 8.44, 14.595], [2.6, 4.176, 15.758], [3.037, 0.568, 15.905], [7.445, 8.417, 13.06], [4.546, 4.192, 16.33], [9.944, 4.567, 18.15], [1.102, 6.58, 15.999], [2.614, 6.758, 17.187], [1.998, 10.203, 14.075], [8.585, 2.727, 19.996], [5.548, 4.08, 12.208], [6.694, 7.769, 19.313], [2.641, 8.612, 16.111], [6.968, 3.962, 13.514], [5.542, 7.323, 11.779], [10.129, 3.803, 11.266], [5.562, 4.584, 14.919], [3.0, 6.654, 12.68]]}, "structure_after_r2SCAN": {"cell_angstrom": [10.5, 10.5, 29.0], "elements": "O Si O O O O O O Si Si O O O Si O O O Si O O Si O O O Si Si O Si Si Si Si O O O O O O Si Si O Si O Si O O O O O Si Si O O O Si O O O Si O O Si O Si O O Si Si O O O O O Hf O O O Hf O O O O O O O O O Hf O Hf O O O O O O O Hf O O O O O Hf O Hf O O O Hf O Hf Hf Hf O O O Hf O Hf Hf O O O Hf Hf O Hf O Hf O O Hf O O O Hf O Hf Hf Hf O Hf O O Lu Nb O O O O Lu O Lu O Nb O O Nb O O O O O Nb O Lu O O", "tags": "110000110001111101010001101100011000100010010101110001001001010101101000212111222211222212122122111221111212222212121111211221222122111112122111111111111111111111111111", "positions_angstrom": [[2.778, 2.361, 14.063], [0.784, 1.14, 9.158], [7.84, 9.416, 5.54], [8.157, 5.403, 7.329], [1.144, 0.239, 5.786], [3.814, 4.537, 5.527], [6.829, 9.025, 10.233], [6.74, 1.003, 9.611], [5.002, 1.686, 6.062], [2.759, 5.348, 6.489], [5.724, 2.92, 5.316], [7.157, 2.886, 14.796], [4.454, 10.373, 9.731], [3.121, 10.385, 10.667], [0.73, 6.218, 11.046], [8.394, 3.693, 12.526], [7.448, 3.324, 8.837], [2.096, 5.677, 11.834], [1.737, 1.59, 7.908], [3.28, 8.972, 11.441], [8.158, 5.497, 5.701], [0.932, 2.723, 5.588], [3.029, 6.828, 5.908], [9.287, 4.831, 9.737], [10.072, 7.5, 11.263], [9.995, 9.21, 8.592], [10.072, 8.524, 10.03], [1.96, 1.326, 13.078], [6.322, 9.556, 6.106], [4.019, 7.942, 6.524], [8.679, 4.283, 8.379], [5.213, 5.566, 9.893], [3.076, 4.632, 11.038], [1.177, 5.092, 6.388], [6.14, 9.698, 7.723], [0.122, 8.522, 5.543], [2.915, 1.096, 11.782], [4.744, 5.787, 8.386], [5.435, 4.437, 5.77], [9.903, 0.354, 8.641], [7.078, 8.014, 11.469], [5.652, 0.36, 5.445], [0.051, 3.935, 6.166], [6.164, 1.312, 18.587], [9.838, 3.474, 7.561], [4.984, 2.996, 9.91], [8.956, 8.503, 7.579], [1.737, 10.505, 9.881], [4.131, 7.961, 12.359], [6.164, 2.37, 8.958], [4.578, 7.365, 7.96], [5.369, 8.294, 5.692], [9.338, 4.465, 5.212], [7.63, 7.556, 14.155], [8.583, 6.984, 5.301], [2.973, 9.179, 6.433], [0.41, 2.29, 10.192], [1.333, 9.26, 6.39], [5.412, 1.902, 7.607], [0.493, 2.143, 13.227], [9.041, 8.372, 5.957], [7.539, 0.516, 15.464], [1.845, 1.586, 6.289], [3.955, 6.637, 15.831], [5.596, 4.886, 7.333], [4.675, 4.308, 10.794], [6.013, 10.093, 9.298], [3.397, 1.702, 5.879], [4.416, 8.634, 13.786], [3.217, 5.222, 8.072], [0.969, 8.95, 7.947], [6.674, 5.241, 5.072], [6.297, 8.478, 23.389], [10.366, 1.248, 18.623], [10.253, 6.739, 23.762], [5.76, 3.84, 17.62], [9.596, 6.092, 16.352], [7.804, 5.433, 16.524], [2.195, 10.236, 23.81], [5.0, 10.227, 23.759], [2.514, 4.98, 21.986], [10.294, 4.991, 21.799], [3.888, 10.166, 20.135], [9.205, 7.802, 17.48], [2.196, 6.73, 23.803], [7.769, 1.481, 21.998], [6.295, 1.479, 23.386], [7.441, 10.232, 23.815], [7.768, 4.353, 18.225], [10.3, 1.482, 21.802], [8.166, 10.11, 17.917], [10.246, 3.243, 23.753], [2.519, 1.48, 21.994], [3.93, 6.708, 20.187], [5.05, 8.472, 21.8], [7.772, 8.485, 22.004], [4.712, 8.592, 15.711], [2.96, 1.449, 18.106], [6.746, 8.162, 15.424], [5.043, 4.977, 21.793], [2.189, 3.235, 23.804], [1.314, 4.719, 12.913], [4.461, 1.443, 19.519], [9.113, 7.653, 14.87], [6.245, 1.729, 16.455], [10.302, 8.496, 21.81], [6.656, 5.483, 19.388], [7.766, 4.986, 21.992], [3.634, 6.73, 22.276], [7.437, 3.232, 23.804], [8.884, 6.735, 22.288], [1.046, 4.984, 23.382], [4.771, 8.426, 19.68], [5.049, 1.474, 21.798], [4.07, 8.259, 17.82], [4.999, 6.723, 23.754], [4.81, 5.011, 19.568], [3.663, 5.427, 17.896], [1.23, 2.436, 18.149], [8.512, 8.455, 19.304], [4.994, 3.23, 23.751], [0.097, 8.148, 12.618], [4.955, 10.554, 16.16], [1.052, 8.485, 23.392], [1.046, 1.484, 23.387], [4.425, 2.58, 15.963], [3.635, 10.231, 22.281], [7.442, 6.728, 23.813], [8.879, 3.236, 22.279], [1.5, 6.822, 18.69], [10.251, 10.243, 23.773], [3.63, 3.231, 22.274], [4.007, 3.251, 20.126], [10.103, 4.242, 15.181], [8.774, 10.189, 20.256], [8.449, 9.359, 16.17], [8.175, 2.435, 17.24], [6.292, 4.98, 23.381], [8.465, 1.314, 19.121], [8.888, 10.236, 22.293], [2.52, 8.483, 21.997], [0.344, 5.539, 19.725], [1.317, 3.862, 19.45], [9.203, 6.736, 20.138], [9.24, 1.89, 15.282], [1.312, 3.685, 14.577], [10.043, 10.248, 15.438], [7.448, 6.055, 13.661], [0.987, 2.232, 16.116], [8.434, 7.092, 11.252], [0.806, 8.74, 14.511], [2.52, 4.454, 15.7], [2.963, 0.885, 15.831], [7.433, 8.638, 12.958], [4.47, 4.526, 16.248], [9.828, 5.0, 18.071], [1.051, 6.897, 15.916], [2.548, 7.128, 17.112], [1.94, 10.49, 13.975], [8.459, 3.195, 19.873], [5.507, 4.167, 12.181], [6.605, 8.305, 19.219], [2.574, 8.947, 16.024], [6.921, 4.22, 13.471], [5.552, 7.425, 11.746], [10.158, 3.836, 11.291], [5.472, 4.878, 14.821], [3.056, 6.737, 12.56]]}, "run_times": ["melt and quench of 2 cells with the learned potential PET-MAD, 64 runs (168 atoms): 2,389 to 7,216 s each on 4 vCPUs (AMD EPYC, Intel Xeon).", "r²SCAN relaxation, 128 runs (168 atoms): 129 to 948 s each on 16 vCPUs (AMD EPYC, Intel Xeon).", "HSE06 single point, 4 runs (168 atoms): 418 to 875 s each on 16 vCPUs (AMD EPYC, Intel Xeon)."]}